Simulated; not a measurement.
{"subject": "A step of wet etching: the Si–C bond of Si(OH)₃–C₂H₅, attacked in water by HF₂⁻, with 3 further water molecules", "context": "The cluster is a free molecule that stands for one site of a low-k film, as made or after a plasma, with no lattice to hold it. The etchant is met in buffered and dilute HF. Clusters and etchants are crossed systematically, so this needn't be a workable etch, and one step's rate isn't a film's etch rate.", "cluster_smiles": "C[CH2:2][Si:1](O)(O)O", "etchant_smiles": "[F-:3].F", "numbered_atoms": "1 is the centre, 2 leaves it, and 3 or an atom like it attacks. Protons on N, O, S and halogens are free to move, so the names are of the starting forms.", "total_charge": -1, "method": {"search": "A learned potential (OrbMol-v2), with a correction for the solvent that we fitted to DFT, searched at random for the complexes, intermediates and saddles, with protons passing directly or by way of the other molecules. It kept only paths on which the named etchant breaks the named bond, though a water may bind the centre too, and which leave the cluster's other bonds whole. So an attack by another of the molecules, on another bond or on a capping group may be faster. Most of that search ran on a quicker network that we taught to copy the potential, which then refined the lowest. All structures are closed shells, so no path by way of radicals, or of the solid's own electrons and holes, was searched.", "structures_and_vibrations": "B3LYP-D4 in PySCF, in a C-PCM continuum of water with SMD's radii (but at least 2 Å for metals), then converged the lowest candidates, followed each saddle downhill to both its ends by relaxations in short steps, and gave the vibrations, by differences of its forces. Its basis is def2-SVP on H to F, and def2-TZVP on heavier atoms without the main groups' f functions, with diffuse functions on N, chalcogens and halogens. Every structure, vibration and energy here is from DFT or beyond. ", "energies": "Final energies are single points by PySCF, in the def2-TZVPD basis with density fitting, in SMD's continuum of water at 25 °C, with SMD18's radii for Br and I and at least 2 Å for each metal. Elements past Kr have def2's scalar-relativistic core potentials, and there is no other relativity, no spin–orbit coupling and no counterpoise correction. The second continuum is C-PCM, with 1.2 times the van der Waals radii (1.32 Å for H, and at least 2.4 Å for metals) and no surface tensions. The values in a vacuum are on the same structures. There most ions with two or more negative charges don't bind their last electrons, which only the basis holds in. CCSD(T) is a composite estimate of its basis limit in a vacuum, with ωB97M-V's solvation energy added: Hartree–Fock in quadruple zeta, MP2's correlation extrapolated from triple and quadruple zeta (both by PySCF), and Psi4's DLPNO-CCSD(T) less its local MP2 in triple zeta, with its normal cut-offs, but for a tight one on pairs and looser ones on triples. The bases are jun-cc-pV(n+d)Z for H, B to F and Al to Cl, cc-pwCVnZ for the d block, and aug-cc-pwCVnZ less its highest diffuse shell for the heavier p block, with core potentials from Cu on. The d block's outer cores and the heavier p block's d shells are correlated, and other cores are frozen. On 14 small reactions of ours, the local approximation was 0.014 eV (0.6% of their mean size) from canonical CCSD(T) on average, and at most 0.04 eV (3%), and bound every complex a little too weakly.", "charges_and_bond_orders": "Charges, Wiberg's bond orders (both in intrinsic atomic orbitals) and frontier levels are ωB97M-V's in SMD. Atoms are numbered by their lines in that point's own structure, and angles are in degrees.", "free_energies": "A free energy adds to each method's energy the zero-point and thermal terms of a rigid rotor and harmonic oscillator, with Grimme's free-rotor entropy for soft modes, at 1 mol/L. Each state is the lowest arrangement that was found for it, with no symmetry number or entropy of conformers, so values are for one bond. Changes of conformer and of hydrogen bonds, the moves of protons away from an intermediate's centre or within the reactants' and products' complexes, and a metal's uptake of water are all taken to be fast.", "barriers_and_rates": "The barrier is the largest rise in free energy along the path, from the separate reactants, their complex, or any intermediate that is reached before that rise's top. B3LYP-D4, with estimated thermal terms, judges which minima off the path are so reached. But where such a minimum seemed deep enough to raise the barrier, and its way in lay within about 30 kJ/mol of that top, ωB97M-V at 25 °C settles it for all methods. Every method's barrier is along the path that is lowest by ωB97M-V, which needn't be its own lowest. Rates are Eyring's, with no tunnelling or recrossing. The continuum is that of pure water at 25 °C at every temperature, which is a rough stand-in for a hot or concentrated bath, and its own entropy is counted in the energy. Bringing molecules together costs a gas's entropy here, so a barrier from the separate reactants probably grows too fast with temperature, by roughly 15 kJ/mol in 100 K, and these rates give no reliable activation energy."}, "known_errors": "These calculations missed their check against measurements, in every method. On 31 measured rates of molecules in water, ωB97M-V's barriers are 13 kJ/mol (17%) off on average, which is over a hundredfold in rate. It orders 49 of 53 clearly different pairs of molecules' rates rightly, but its differences are about as far off as the measured ones are large. Against 19 etch rates of Si, Ge and their compounds, each taken as one site's barrier, it's 27 kJ/mol (30%) off, and orders only 16 of 21 clear pairs rightly, so it doesn't predict selectivities. Its 22 activation energies are 30 kJ/mol (51%) too low on average. No molecule tested an oxidation, fluoride's attack on Si, or any bond of Si or Ge but Si–O, and nothing tested HfO₂, ZrO₂, a low-k film or any III–V compound but AlN. In our own tests, three new searches in place of the one, with an earlier and less thorough way of following them up, moved 102 barriers by 4 kJ/mol (6%) on average, 13 of them by over 10, and by at most 26. Converging and vibrating the structures again in a triple-zeta basis on every atom moved 21 smaller cases' barriers by 1.2 kJ/mol (1.4%) on average, and by at most 4. The forces leave out the grid's response. Adding it, on a finer grid, moved 34 structures' free energies by 0.3 kJ/mol on average (0.4% of a typical barrier), and by at most 3.", "separate_reactants": {"about": "The zero of every level is the cluster alone at 1 mol/L, and the etchant together with its waters at 1 mol/L, each in the continuum. The etchant's waters are arranged as in a further search, for forms with fewer hydrogen bonds, whose softer vibrations lower the free energy. ", "cluster": {"centre": "Si3", "centre's_charge": 1.85, "centre's_neighbours": [{"atoms": "Si3–C2", "group": "CH₂(C), which leaves", "length_ang": 1.85, "bond_order": 0.78, "charge": -0.76}, {"atoms": "Si3–O4", "group": "OH", "length_ang": 1.651, "bond_order": 0.74, "charge": -0.92, "hydrogen_bonds_accepted": 0, "angle_from_the_leaving_atom": 114}, {"atoms": "Si3–O5", "group": "OH", "length_ang": 1.651, "bond_order": 0.75, "charge": -0.92, "hydrogen_bonds_accepted": 0, "angle_from_the_leaving_atom": 107}, {"atoms": "Si3–O6", "group": "OH", "length_ang": 1.65, "bond_order": 0.74, "charge": -0.91, "hydrogen_bonds_accepted": 0, "angle_from_the_leaving_atom": 114}], "highest_filled_eV": -10.55, "lowest_empty_eV": 0.738}, "etchant_with_its_waters": {"molecules": "HF₂⁻ + 3 H₂O", "highest_filled_eV": -11.33, "imaginary_modes_counted_as_real_per_cm": ["52i"]}}, "mechanism": "associative: the centre takes a new group, and the bond breaks afterwards", "lowest_path_found": [{"point": "the reactants' complex", "molecules": "SiC₂H₈O₃ + HF₂⁻ + 3 H₂O", "free_energy_at_25_C_kJ_per_mol": {"ωB97M-V": 16.6, "PBE0-D3(BJ)": 12.5, "r²SCAN-D4": 3.5, "LC-ωPBE-D3(BJ)": 23.7, "CCSD(T)": 23.9, "ωB97M-V in C-PCM": 11.1}, "energy_without_thermal_terms_by_ωB97M-V_kJ_per_mol": -65.3, "centre": "Si3", "centre's_charge": 1.81, "centre's_neighbours": [{"atoms": "Si3–C2", "group": "CH₂(C), which leaves", "length_ang": 1.851, "bond_order": 0.79, "charge": -0.74}, {"atoms": "Si3–O4", "group": "OH", "length_ang": 1.649, "bond_order": 0.76, "charge": -0.94, "hydrogen_bonds_accepted": 0, "angle_from_the_leaving_atom": 109}, {"atoms": "Si3–O5", "group": "OH", "length_ang": 1.658, "bond_order": 0.72, "charge": -0.92, "hydrogen_bonds_accepted": 1, "angle_from_the_leaving_atom": 112}, {"atoms": "Si3–O6", "group": "OH", "length_ang": 1.646, "bond_order": 0.77, "charge": -0.94, "hydrogen_bonds_accepted": 0, "angle_from_the_leaving_atom": 109}]}, {"point": "saddle 1", "what": "Between the two ends of its descents, Si3–F7 forms.", "unstable_mode_per_cm": "167i", "that_mode_mostly_changes": ["Si3–F7"], "free_energy_at_25_C_kJ_per_mol": {"ωB97M-V": 74.1, "PBE0-D3(BJ)": 76.2, "r²SCAN-D4": 69.9, "LC-ωPBE-D3(BJ)": 80.7, "CCSD(T)": 79.9, "ωB97M-V in C-PCM": 68.9}, "energy_without_thermal_terms_by_ωB97M-V_kJ_per_mol": -1.1, "centre": "Si3", "centre's_charge": 1.82, "centre's_neighbours": [{"atoms": "Si3–C2", "group": "CH₂(C), which leaves", "length_ang": 1.866, "bond_order": 0.77, "charge": -0.74}, {"atoms": "Si3–O4", "group": "OH", "length_ang": 1.676, "bond_order": 0.69, "charge": -0.89, "hydrogen_bonds_accepted": 1, "angle_from_the_leaving_atom": 116}, {"atoms": "Si3–O5", "group": "OH", "length_ang": 1.658, "bond_order": 0.75, "charge": -0.92, "hydrogen_bonds_accepted": 0, "angle_from_the_leaving_atom": 118}, {"atoms": "Si3–O6", "group": "OH", "length_ang": 1.703, "bond_order": 0.62, "charge": -0.86, "hydrogen_bonds_accepted": 1, "angle_from_the_leaving_atom": 104}, {"atoms": "Si3–F7", "group": "F", "length_ang": 2.269, "bond_order": 0.19, "charge": -0.72, "hydrogen_bonds_accepted": 1, "angle_from_the_leaving_atom": 86}]}, {"point": "intermediate 1", "what": "an adduct", "molecules": "SiC₂H₈O₃F⁻ + HF + 3 H₂O", "free_energy_at_25_C_kJ_per_mol": {"ωB97M-V": 58.1, "PBE0-D3(BJ)": 60.5, "r²SCAN-D4": 51.0, "LC-ωPBE-D3(BJ)": 66.0, "CCSD(T)": 61.5, "ωB97M-V in C-PCM": 53.0}, "energy_without_thermal_terms_by_ωB97M-V_kJ_per_mol": -24.7, "centre": "Si3", "centre's_charge": 1.81, "centre's_neighbours": [{"atoms": "Si3–C2", "group": "CH₂(C), which leaves", "length_ang": 1.881, "bond_order": 0.75, "charge": -0.73}, {"atoms": "Si3–O4", "group": "OH", "length_ang": 1.865, "bond_order": 0.43, "charge": -0.78, "hydrogen_bonds_accepted": 2, "angle_from_the_leaving_atom": 94}, {"atoms": "Si3–O5", "group": "OH", "length_ang": 1.683, "bond_order": 0.72, "charge": -0.92, "hydrogen_bonds_accepted": 0, "angle_from_the_leaving_atom": 120}, {"atoms": "Si3–O6", "group": "OH", "length_ang": 1.693, "bond_order": 0.68, "charge": -0.88, "hydrogen_bonds_accepted": 1, "angle_from_the_leaving_atom": 120}, {"atoms": "Si3–F8", "group": "F", "length_ang": 1.754, "bond_order": 0.47, "charge": -0.67, "hydrogen_bonds_accepted": 0, "angle_from_the_leaving_atom": 93}]}, {"point": "saddle 2", "what": "Between the two ends of its descents, Si3–C2 breaks and H20 moves from F8 to C2.", "unstable_mode_per_cm": "1083i", "that_mode_mostly_changes": ["F8–H20", "C2–H20"], "free_energy_at_25_C_kJ_per_mol": {"ωB97M-V": 165.7, "PBE0-D3(BJ)": 167.6, "r²SCAN-D4": 147.2, "LC-ωPBE-D3(BJ)": 174.8, "CCSD(T)": 175.0, "ωB97M-V in C-PCM": 169.7}, "energy_without_thermal_terms_by_ωB97M-V_kJ_per_mol": 90.9, "centre": "Si3", "centre's_charge": 1.86, "centre's_neighbours": [{"atoms": "Si3–C2", "group": "CH₂(C), which leaves", "length_ang": 2.085, "bond_order": 0.43, "charge": -0.71}, {"atoms": "Si3–O4", "group": "OH", "length_ang": 1.681, "bond_order": 0.7, "charge": -0.88, "hydrogen_bonds_accepted": 1, "angle_from_the_leaving_atom": 127}, {"atoms": "Si3–O5", "group": "OH", "length_ang": 1.718, "bond_order": 0.61, "charge": -0.95, "hydrogen_bonds_accepted": 0, "angle_from_the_leaving_atom": 90}, {"atoms": "Si3–O6", "group": "OH", "length_ang": 1.681, "bond_order": 0.7, "charge": -0.92, "hydrogen_bonds_accepted": 0, "angle_from_the_leaving_atom": 114}, {"atoms": "Si3–F7", "group": "F", "length_ang": 1.714, "bond_order": 0.49, "charge": -0.65, "hydrogen_bonds_accepted": 0, "angle_from_the_leaving_atom": 84}], "other_changing_bonds": [{"atoms": "C2–H20", "length_ang": 1.381, "bond_order": 0.4}, {"atoms": "F8–H20", "length_ang": 1.19, "bond_order": 0.37}]}, {"point": "the products' complex", "molecules": "SiH₃O₃F + C₂H₆ + F⁻ + 3 H₂O", "free_energy_at_25_C_kJ_per_mol": {"ωB97M-V": -87.8, "PBE0-D3(BJ)": -83.7, "r²SCAN-D4": -100.4, "LC-ωPBE-D3(BJ)": -76.5, "CCSD(T)": -89.0, "ωB97M-V in C-PCM": -90.0}, "energy_without_thermal_terms_by_ωB97M-V_kJ_per_mol": -161.7, "centre": "Si3", "centre's_charge": 1.99, "centre's_neighbours": [{"atoms": "Si3–C2", "group": "CH₃(C), which leaves", "length_ang": 4.545, "bond_order": 0, "charge": -0.47}, {"atoms": "Si3–O4", "group": "OH", "length_ang": 1.624, "bond_order": 0.77, "charge": -0.95, "hydrogen_bonds_accepted": 0}, {"atoms": "Si3–O5", "group": "OH", "length_ang": 1.625, "bond_order": 0.77, "charge": -0.95, "hydrogen_bonds_accepted": 0}, {"atoms": "Si3–O6", "group": "OH", "length_ang": 1.629, "bond_order": 0.77, "charge": -0.95, "hydrogen_bonds_accepted": 0}, {"atoms": "Si3–F7", "group": "F", "length_ang": 1.608, "bond_order": 0.62, "charge": -0.59, "hydrogen_bonds_accepted": 0}]}], "barrier": {"at_25_C_kJ_per_mol": {"ωB97M-V": 165.7, "PBE0-D3(BJ)": 167.6, "r²SCAN-D4": 147.2, "LC-ωPBE-D3(BJ)": 174.8, "CCSD(T)": 175.0, "ωB97M-V in C-PCM": 169.7}, "range_over_the_methods_kJ_per_mol": 27.8, "that_range_as_percent_of_ωB97M-V's_barrier": 17, "by_ωB97M-V_it_runs": "from the separate reactants to saddle 2", "its_parts_by_ωB97M-V_kJ_per_mol": {"energy_in_a_vacuum": 54.0, "the_continuum": 36.9, "zero_point_energy": 10.2, "thermal_enthalpy": -6.9, "minus_T_times_entropy": 71.5}, "the_same_rise_by_the_structures'_B3LYP-D4_kJ_per_mol": 192.6}, "rates": [{"celsius": 25, "barrier_by_ωB97M-V_kJ_per_mol": 165.7, "log10_of_the_rate_per_second_with_1_mol_per_L_of_etchant": {"ωB97M-V": -16.2, "PBE0-D3(BJ)": -16.6, "r²SCAN-D4": -13.0, "LC-ωPBE-D3(BJ)": -17.8, "CCSD(T)": -17.9, "ωB97M-V in C-PCM": -16.9}, "log10_of_the_dilute_rate_constant_from_the_separate_reactants_by_ωB97M-V_L_per_mol_s": -16.2}, {"celsius": 80, "barrier_by_ωB97M-V_kJ_per_mol": 178.1, "log10_of_the_rate_per_second_with_1_mol_per_L_of_etchant": {"ωB97M-V": -13.5, "PBE0-D3(BJ)": -13.7, "r²SCAN-D4": -10.7, "LC-ωPBE-D3(BJ)": -14.8, "CCSD(T)": -14.8, "ωB97M-V in C-PCM": -14.1}}], "another_path": {"mechanism": "dissociative: the bond breaks before the new group binds", "points": ["the reactants' complex", {"point": "saddle 3", "what": "Between the two ends of its descents, Si3–C2 breaks, H17 moves from O4 to F8 and H24 moves from O10 to C2.", "unstable_mode_per_cm": "710i", "that_mode_mostly_changes": ["O10–H24", "C2–H24"], "free_energy_at_25_C_kJ_per_mol": {"ωB97M-V": 195.4, "PBE0-D3(BJ)": 180.2, "r²SCAN-D4": 162.3, "LC-ωPBE-D3(BJ)": 195.0, "CCSD(T)": 212.2, "ωB97M-V in C-PCM": 196.1}, "energy_without_thermal_terms_by_ωB97M-V_kJ_per_mol": 123.5, "centre": "Si3", "centre's_charge": 1.9, "centre's_neighbours": [{"atoms": "Si3–C2", "group": "CH₃(C), which leaves", "length_ang": 2.05, "bond_order": 0.4, "charge": -0.71}, {"atoms": "Si3–O4", "group": "OH", "length_ang": 1.602, "bond_order": 0.86, "charge": -0.94, "hydrogen_bonds_accepted": 0, "angle_from_the_leaving_atom": 110}, {"atoms": "Si3–O5", "group": "OH", "length_ang": 1.593, "bond_order": 0.87, "charge": -0.95, "hydrogen_bonds_accepted": 0, "angle_from_the_leaving_atom": 107}, {"atoms": "Si3–O6", "group": "OH", "length_ang": 1.633, "bond_order": 0.77, "charge": -0.9, "hydrogen_bonds_accepted": 0, "angle_from_the_leaving_atom": 101}], "other_changing_bonds": [{"atoms": "C2–H24", "length_ang": 1.256, "bond_order": 0.55}, {"atoms": "O4–H17", "length_ang": 1.029, "bond_order": 0.64}, {"atoms": "F8–H17", "length_ang": 1.435, "bond_order": 0.2}, {"atoms": "O10–H24", "length_ang": 1.47, "bond_order": 0.22}]}, {"point": "intermediate 2", "what": "an intermediate with the bond broken and nothing in its place", "molecules": "SiHO₃⁻ + C₂H₆ + 2 HF + 3 H₂O", "free_energy_at_25_C_kJ_per_mol": {"ωB97M-V": 138.6, "PBE0-D3(BJ)": 129.4, "r²SCAN-D4": 116.3, "LC-ωPBE-D3(BJ)": 146.9, "CCSD(T)": 146.6, "ωB97M-V in C-PCM": 125.4}, "energy_without_thermal_terms_by_ωB97M-V_kJ_per_mol": 77.7, "centre": "Si3", "centre's_charge": 1.88, "centre's_neighbours": [{"atoms": "Si3–C2", "group": "CH₃(C), which leaves", "length_ang": 3.202, "bond_order": 0, "charge": -0.47}, {"atoms": "Si3–O4", "group": "O", "length_ang": 1.55, "bond_order": 1.14, "charge": -1.04, "hydrogen_bonds_accepted": 2, "angle_from_the_leaving_atom": 84}, {"atoms": "Si3–O5", "group": "OH", "length_ang": 1.6, "bond_order": 0.88, "charge": -0.91, "hydrogen_bonds_accepted": 0, "angle_from_the_leaving_atom": 88}, {"atoms": "Si3–O6", "group": "OH", "length_ang": 1.569, "bond_order": 1.01, "charge": -0.98, "hydrogen_bonds_accepted": 0, "angle_from_the_leaving_atom": 101}]}, {"point": "held point 1", "what": "No lower saddle was found for this part, in which Si3–F7 forms and H18 moves from F7 to F8. In its place this is the structure relaxed with Si3–F7 held apart, from which DFT falls to the bonded side when it's let go.", "force_left_on_that_bond_eV_per_ang": 0.03, "free_energy_at_25_C_kJ_per_mol": {"ωB97M-V": 144.6, "PBE0-D3(BJ)": 141.3, "r²SCAN-D4": 125.2, "LC-ωPBE-D3(BJ)": 156.2, "CCSD(T)": 153.8, "ωB97M-V in C-PCM": 135.8}, "energy_without_thermal_terms_by_ωB97M-V_kJ_per_mol": 80.4, "centre": "Si3", "centre's_charge": 1.88, "centre's_neighbours": [{"atoms": "Si3–C2", "group": "CH₃(C), which leaves", "length_ang": 3.226, "bond_order": 0, "charge": -0.48}, {"atoms": "Si3–O4", "group": "OH", "length_ang": 1.593, "bond_order": 0.88, "charge": -0.92, "hydrogen_bonds_accepted": 0, "angle_from_the_leaving_atom": 83}, {"atoms": "Si3–O5", "group": "O", "length_ang": 1.537, "bond_order": 1.25, "charge": -1.06, "hydrogen_bonds_accepted": 1, "angle_from_the_leaving_atom": 92}, {"atoms": "Si3–O6", "group": "OH", "length_ang": 1.597, "bond_order": 0.87, "charge": -0.91, "hydrogen_bonds_accepted": 0, "angle_from_the_leaving_atom": 95}, {"atoms": "Si3–F7", "group": "FH", "length_ang": 3.279, "bond_order": 0, "charge": -0.61, "hydrogen_bonds_accepted": 1, "angle_from_the_leaving_atom": 153}]}, "the products' complex"], "barrier_at_25_C_kJ_per_mol": {"ωB97M-V": 195.4, "PBE0-D3(BJ)": 180.2, "r²SCAN-D4": 162.3, "LC-ωPBE-D3(BJ)": 195.0, "CCSD(T)": 212.2, "ωB97M-V in C-PCM": 196.1}}, "net_reaction": {"about": "That bond's reaction with the neutral reagent, between separate molecules in the continuum with no explicit water, each at 1 mol/L but for water, which is pure. Against eight measured equilibria, ωB97M-V's net reactions are 28 kJ/mol (109%) too favourable for the four in which HF replaces a borate's OH, and 6 (47%) off on average for the rest. Against the NBS tables (Wagman et al., J. Phys. Chem. Ref. Data 11, Suppl. 2, 1982), ωB97M-V in SMD hydrates a lone HF 14 kJ/mol (43%) too weakly, and a water 4 kJ/mol (16%) too strongly, which by itself makes the side with HF too high.", "smiles": "CC[Si](O)(O)O + F >> CC + O[Si](O)(O)F", "free_energy_at_25_C_kJ_per_mol": {"ωB97M-V": -141.0, "PBE0-D3(BJ)": -134.4, "r²SCAN-D4": -147.9, "LC-ωPBE-D3(BJ)": -134.8, "CCSD(T)": -142.8, "ωB97M-V in C-PCM": -145.0}, "energy_without_thermal_terms_by_ωB97M-V_kJ_per_mol": -136.1}, "other_saddles_or_held_points": {"about": "These are the structures' own B3LYP-D4 energies, with no thermal terms, above the reactants' complex. None is on the paths above.", "list": [{"between": ["the products' complex", "an intermediate with the bond broken and nothing in its place"], "is_a_saddle": false, "energy_kJ_per_mol": 150.5, "changing_bonds_ang": ["Si–F 3.28"]}, {"between": ["the reactants' complex", "an intermediate with the bond broken and nothing in its place"], "is_a_saddle": true, "energy_kJ_per_mol": 189.9, "changing_bonds_ang": ["C–Si 2.06", "C–H 1.27", "O–H 1.06", "O–H 1.05", "F–H 1.39", "F–H 1.35", "O–H 1.46"]}]}, "starts_in_the_search": 7809, "series": ["Si(OH)₃ bound to an organic group, in which what changes is the group that leaves", "Si(OH)₃–C₂H₅ with each etchant"], "structures_ang": {"the separate cluster": ["C 0.640 1.720 -0.359", "C -0.434 0.664 -0.672", "Si -0.291 -0.899 0.307", "O -0.434 -0.674 1.936", "O 1.170 -1.565 -0.078", "O -1.525 -1.962 0.047", "H 0.486 2.636 -0.952", "H 0.624 2.011 0.705", "H 1.652 1.346 -0.582", "H -1.442 1.075 -0.488", "H -0.408 0.397 -1.744", "H 0.178 -0.059 2.366", "H 1.438 -2.386 0.362", "H -1.655 -2.305 -0.849"], "the reactants' complex": ["C 2.330 -2.117 1.488", "C 1.037 -1.608 2.146", "Si -0.029 -0.569 1.045", "O -0.502 -1.485 -0.242", "O 0.770 0.772 0.487", "O -1.316 -0.032 1.918", "F -0.804 1.431 -2.869", "F -2.124 -0.210 -1.976", "O -3.005 1.291 0.204", "O 1.690 0.754 -2.048", "O -0.817 2.900 -0.478", "H 2.935 -2.711 2.192", "H 2.115 -2.757 0.616", "H 2.958 -1.283 1.135", "H 0.430 -2.457 2.509", "H 1.275 -1.005 3.040", "H -1.092 -1.067 -0.912", "H 1.201 0.705 -0.406", "H -2.005 0.458 1.399", "H -1.469 0.613 -2.446", "H -2.358 2.009 0.013", "H -2.901 0.701 -0.571", "H 0.819 0.972 -2.453", "H 1.909 -0.129 -2.382", "H -0.233 2.261 -0.013", "H -0.813 2.562 -1.397"], "saddle 1": ["C 0.627 -1.874 -0.241", "C 0.931 -0.676 -1.156", "Si -0.025 0.869 -0.733", "O -1.337 0.676 0.291", "O -0.092 2.087 -1.856", "O 0.996 1.701 0.347", "F -1.620 0.069 -2.135", "F 1.142 4.103 0.626", "O 1.617 0.409 2.645", "O -0.996 -0.387 2.799", "O -1.877 -2.382 -2.894", "H 0.854 -1.648 0.813", "H 1.221 -2.758 -0.523", "H -0.436 -2.159 -0.289", "H 0.740 -0.944 -2.206", "H 2.004 -0.422 -1.090", "H -2.062 0.259 -0.206", "H -0.708 1.834 -2.563", "H 1.265 1.238 1.183", "H 1.070 3.103 0.504", "H 0.696 0.104 2.847", "H 1.841 1.031 3.354", "H -1.198 -0.003 1.911", "H -1.537 0.119 3.423", "H -1.362 -2.911 -2.267", "H -1.756 -1.438 -2.585"], "intermediate 1": ["C -1.658 0.995 2.151", "C -0.137 1.220 2.084", "Si 0.780 -0.190 1.242", "O 0.945 0.729 -0.373", "O 2.460 -0.247 1.316", "O -0.073 -1.341 0.341", "F 2.282 -0.097 -2.147", "F 0.655 -1.225 2.653", "O 0.701 -2.350 -2.104", "O -1.542 -1.176 -3.339", "O -1.454 1.112 -1.707", "H -2.168 1.812 2.688", "H -2.103 0.935 1.144", "H -1.905 0.055 2.671", "H 0.070 2.179 1.580", "H 0.264 1.316 3.107", "H 1.258 1.635 -0.228", "H 2.782 -0.723 2.095", "H -0.355 -2.088 0.888", "H 1.681 0.272 -1.328", "H 0.402 -2.065 -1.208", "H 1.375 -1.673 -2.316", "H -1.560 -0.349 -2.807", "H -0.764 -1.657 -2.977", "H -0.605 0.988 -1.217", "H -1.332 1.933 -2.208"], "saddle 2": ["C 0.658 -2.196 1.081", "C 1.417 -1.129 0.285", "Si 0.746 -0.103 -1.402", "O -0.226 1.268 -1.431", "O -0.587 -1.180 -1.525", "O 1.403 -0.655 -2.847", "F 2.156 0.841 -1.164", "F 0.368 0.846 1.465", "O -2.183 0.051 1.867", "O 0.662 3.299 0.350", "O -2.870 1.194 -0.623", "H 1.312 -3.048 1.324", "H -0.203 -2.585 0.520", "H 0.281 -1.787 2.031", "H 2.305 -0.766 0.831", "H 1.902 -1.628 -0.580", "H 0.176 2.081 -1.065", "H -1.297 -1.024 -0.886", "H 0.830 -1.294 -3.295", "H 0.801 0.029 0.717", "H -1.243 0.328 1.773", "H -2.156 -0.917 1.820", "H -0.094 3.863 0.571", "H 0.542 2.490 0.896", "H -1.950 1.248 -0.969", "H -2.750 0.773 0.255"], "the products' complex": ["C 2.692 -0.501 1.315", "C 1.507 -0.126 2.203", "Si 0.606 -0.280 -2.248", "O 0.097 -1.220 -1.026", "O 1.091 1.192 -1.760", "O -0.460 -0.224 -3.479", "F 1.912 -0.983 -2.868", "F -1.945 -0.043 0.017", "O -0.477 2.129 0.200", "O -2.905 0.212 -2.415", "O -2.296 -0.734 2.544", "H 2.688 -1.576 1.071", "H 3.653 -0.277 1.807", "H 2.669 0.052 0.363", "H 1.530 -0.670 3.162", "H 1.502 0.952 2.436", "H -0.699 -0.863 -0.533", "H 0.575 1.612 -1.015", "H -1.407 -0.075 -3.206", "H -2.659 0.107 -1.457", "H -0.016 2.106 1.052", "H -1.094 1.350 0.220", "H -3.548 -0.491 -2.592", "H 0.550 -0.361 1.712", "H -1.398 -0.806 2.899", "H -2.166 -0.481 1.596"], "saddle 3": ["C 0.700 2.797 1.091", "C 0.901 1.809 -0.060", "Si -0.890 1.055 -0.710", "O -1.757 0.567 0.546", "O -0.559 0.070 -1.917", "O -1.582 2.392 -1.344", "F -0.416 -2.364 -1.955", "F -1.184 -1.377 1.945", "O -1.727 -3.320 0.180", "O 1.093 -0.653 1.005", "O 1.911 -2.466 -0.830", "H -0.300 3.255 1.078", "H 0.820 2.284 2.057", "H 1.439 3.610 1.038", "H 1.959 1.482 -0.124", "H 0.853 2.277 -1.063", "H -1.546 -0.247 1.139", "H -0.513 -0.969 -1.901", "H -1.993 3.037 -0.748", "H 1.422 -1.337 0.362", "H -1.547 -2.632 0.863", "H -1.264 -2.985 -0.624", "H 0.271 -1.031 1.432", "H 0.825 0.609 0.300", "H 1.035 -2.516 -1.308", "H 2.048 -3.347 -0.450"], "intermediate 2": ["C -1.976 0.304 -1.279", "C -1.990 -0.657 -0.093", "Si 0.994 -1.101 0.979", "O 1.274 0.273 0.319", "O 0.386 -1.219 2.454", "O 1.344 -2.488 0.332", "F 0.713 0.840 -3.926", "F 2.240 -2.622 -1.834", "O 2.200 0.024 -2.197", "O -0.451 0.991 3.561", "O 0.149 2.478 1.368", "H -2.181 -0.222 -2.225", "H -0.999 0.801 -1.378", "H -2.741 1.089 -1.161", "H -1.244 -1.463 -0.224", "H -2.962 -1.165 0.016", "H 1.320 0.489 -3.192", "H 2.265 -0.963 -2.209", "H -0.293 1.645 2.829", "H -1.789 -0.134 0.855", "H 0.837 3.146 1.509", "H 1.797 -2.571 -0.757", "H 0.055 -0.379 2.915", "H -1.413 0.973 3.687", "H 0.611 1.711 0.933", "H 1.855 0.221 -1.282"], "held point 1": ["C -0.337 -2.258 2.218", "C -0.582 -2.944 0.875", "Si -0.723 -0.284 -0.945", "O 0.807 -0.136 -0.527", "O -1.906 0.271 -0.135", "O -0.914 -1.073 -2.320", "F 0.494 1.812 -3.153", "F 0.865 -0.311 -3.937", "O 1.331 3.385 -1.088", "O -1.277 1.752 2.050", "O 1.324 1.753 1.123", "H -1.232 -2.303 2.859", "H -0.074 -1.196 2.091", "H 0.490 -2.739 2.765", "H 0.305 -2.894 0.223", "H -1.439 -2.493 0.341", "H 1.084 2.792 -1.832", "H 0.707 0.817 -3.551", "H 0.444 1.860 1.561", "H -0.834 -4.009 1.000", "H 1.054 0.559 0.188", "H -0.187 -0.937 -3.011", "H -1.377 1.193 2.835", "H -1.572 1.185 1.289", "H 1.356 2.445 0.416", "H 2.194 3.751 -1.335"]}, "run_times": ["search by a learned potential (OrbMol-v2) plus a model of solvation (26 atoms): 731 s on 32 vCPUs (Intel Xeon).", "convergence of saddles, with the descents to their ends, by B3LYP-D4 in C-PCM water, in PySCF, 8 runs (26 atoms): 371 to 700 s each on 8 vCPUs (AMD EPYC, Intel Xeon).", "relaxation of the lowest candidates by B3LYP-D4 in C-PCM water, in PySCF, 4 runs (26 atoms): 164 to 641 s each on 8 vCPUs (AMD EPYC, Intel Xeon).", "vibrations by B3LYP-D4 in C-PCM water, in PySCF, 8 runs (26 atoms): 477 to 975 s each on 16 vCPUs (AMD EPYC, Intel Xeon).", "def2-TZVPD single points in PySCF, in four functionals in SMD water, and in ωB97M-V also in C-PCM and a vacuum, 15 runs (2 to 26 atoms): 11 to 1,057 s each on 4 vCPUs (AMD EPYC, Intel Xeon).", "search by a learned potential (OrbMol-v2) plus a model of solvation, 2 runs (12 to 14 atoms): 41 to 333 s each on 16 vCPUs (AMD EPYC).", "relaxation of the lowest candidates by B3LYP-D4 in C-PCM water, in PySCF, 5 runs (2 to 14 atoms): 12 to 283 s each on 4 vCPUs (AMD EPYC).", "vibrations by B3LYP-D4 in C-PCM water, in PySCF, 5 runs (2 to 14 atoms): 7 to 246 s each on 4 vCPUs (AMD EPYC, Intel Xeon).", "search by a learned potential (OrbMol-v2) plus a model of solvation, 3 runs (2 to 8 atoms): 11 to 142 s each on 4 vCPUs (AMD EPYC)."]}